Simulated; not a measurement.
{"material": "Hg₀.₄₃₇₅Zn₀.₅₆₂₅S/Ge on Ge(110)", "family": "junctions between semiconductors of different families", "design": {"substrate": "Ge", "face": "110", "first": "Hg0.4375Zn0.5625S", "second": "Ge"}, "junction": "Hg₀.₄₃₇₅Zn₀.₅₆₂₅S/Ge on Ge(110)", "substrate": "Ge", "face": "110", "method": "VASP. Each layer is strained to the substrate's lattice and relaxed in r²SCAN+rVV10. Its band edges are HSE06's, plus the shift that spin–orbit coupling gives the valence edge in r²SCAN. A superlattice of the two, relaxed in r²SCAN, lines them up. An alloy's conduction edge is the centre of its lowest unfolded valley. Its valence edge comes from the centre of its cell's three top levels, split again by the standard three-band formula, with its parents' calculated splitting under this strain and the cell's own strength of spin–orbit coupling.", "check_against_measurements": {"summary": "Against 14 measured junctions between families, the barrier for holes missed by 0.38 eV on average and by up to 0.75. Ten have germanium or its tin alloy as one side, six of them from one laboratory, and all ten steps came out too large in size. Only two join a III–V to a II–VI, and both came out about 0.2 eV too small. The other two, with silicon and copper chloride, came out 0.6 eV too small, and silicon-rich layers were left out of these rules after that was seen. Ten were measured on (001), where the offset depends on the interface's make-up, and all were calculated on (110). Barriers for electrons missed by 0.34 on average, their changes were no better than predicting none, and the gaps weren't scored.", "properties": {"barrier for holes": {"bar": "missed, with values 0.38 eV off on average against a bar of 0.34, though its error in a change is 0.17 where predicting no change has 0.49", "least_change_taken_as_resolved": "0.65 eV"}}, "failed": {"barrier for electrons": "an error in a change of 0.34 eV, against a bar of 0.17 and 0.33 for predicting no change"}}, "limits": "The atoms are at rest and the interfaces abrupt. Each layer is taken as coherent and uniform, whether or not it could be grown so. This method's gaps are mostly too small, by up to about 0.3 eV in cubic III–V compounds, 0.5 in cubic II–VI ones and 0.9 in ZnO, so it can close a narrow gap that is really open. Real interfaces between families mix and dope each other, which is left out. Against the centre of the top levels in cells of 256 atoms, in r²SCAN without spin–orbit coupling, an alloy's valence edge was mostly within 0.04 eV, but up to 0.12 too low in alloys of very unlike anions, whose highest, partly localised level lay up to 0.18 above it. The small cell also mixes the valleys, so the conduction edge can lie 0.3 eV above the cell's lowest level, and is then uncertain by about 0.1.", "definition": "A barrier is the step in energy that a carrier meets in passing from the first layer into the second, as the mean of the superlattice's two interfaces. For electrons it is the second layer's conduction edge less the first's, and for holes the first layer's valence edge less the second's.", "barriers_eV": {"HSE06": {"electrons": 0.542, "holes": -1.434}, "HSE06 with spin–orbit coupling": {"electrons": 0.542, "holes": -1.521}}, "alignment_as_calculated": "of type II, with electrons in the first layer and holes in the second, whose edges lie 0.17 eV apart (within the method's error of touching), though its smaller barrier is near enough to zero for the method's error to change the type", "first_layer": {"material": "Hg0.4375Zn0.5625S", "cell": "one special quasirandom structure of 32 atoms", "unstrained_a_by_Vegards_law_A": 5.607, "mean_strain_in_plane_percent": 0.77, "strain_along_growth_axis_percent": -0.95, "mean_tensile_stress_in_plane_GPa": 1.2, "mean_bond_lengths_A": {"Hg–S": 2.551, "Zn–S": 2.35}, "band_gap_eV": {"HSE06": 1.703, "HSE06 with spin–orbit coupling": 1.695}, "HSE06_valleys_above_conduction_edge_eV": {"Γ": [0.0], "L": [1.52, 1.52, 1.63, 1.6], "X": [2.4, 2.4, 2.32], "Δ": [2.47, 2.48, 2.35]}, "splitting_of_top_two_valence_bands_from_its_parents_under_this_strain_eV": 0.048, "small_cells_own_highest_level_above_the_valence_edge_eV": 0.032, "structure_before_relaxing": {"cell_A": [[7.99, 0.0, 0.0], [0.0, 11.3, 0.0], [0.0, 0.0, 7.893]], "symbols": ["Hg", "S", "Hg", "S", "Zn", "S", "Zn", "S", "Hg", "S", "Hg", "S", "Zn", "S", "Hg", "S", "Hg", "S", "Zn", "S", "Zn", "S", "Zn", "S", "Zn", "S", "Hg", "S", "Zn", "S", "Zn", "S"], "positions_A": [[0.0, 0.0, 0.987], [0.0, 1.412, 2.96], [1.998, 2.825, 2.96], [1.998, 4.238, 0.987], [0.0, 0.0, 4.933], [0.0, 1.412, 6.907], [1.998, 2.825, 6.907], [1.998, 4.238, 4.933], [0.0, 5.65, 0.987], [0.0, 7.062, 2.96], [1.998, 8.475, 2.96], [1.998, 9.888, 0.987], [0.0, 5.65, 4.933], [0.0, 7.062, 6.907], [1.998, 8.475, 6.907], [1.998, 9.888, 4.933], [3.995, 0.0, 0.987], [3.995, 1.412, 2.96], [5.993, 2.825, 2.96], [5.993, 4.238, 0.987], [3.995, 0.0, 4.933], [3.995, 1.412, 6.907], [5.993, 2.825, 6.907], [5.993, 4.238, 4.933], [3.995, 5.65, 0.987], [3.995, 7.062, 2.96], [5.993, 8.475, 2.96], [5.993, 9.888, 0.987], [3.995, 5.65, 4.933], [3.995, 7.062, 6.907], [5.993, 8.475, 6.907], [5.993, 9.888, 4.933]]}, "structure_after_relaxing": {"cell_A": [[7.99, 0.0, 0.0], [0.0, 11.3, 0.0], [0.0, 0.0, 7.855]], "symbols": ["Hg", "S", "Hg", "S", "Zn", "S", "Zn", "S", "Hg", "S", "Hg", "S", "Zn", "S", "Hg", "S", "Hg", "S", "Zn", "S", "Zn", "S", "Zn", "S", "Zn", "S", "Hg", "S", "Zn", "S", "Zn", "S"], "positions_A": [[-0.049, 0.077, 0.913], [-0.15, 1.457, 3.06], [2.001, 2.831, 3.003], [2.118, 4.21, 0.851], [-0.037, 0.083, 4.954], [-0.003, 1.62, 6.744], [2.015, 2.866, 6.805], [1.993, 4.383, 5.04], [-0.053, 5.564, 0.924], [0.001, 6.918, 3.068], [2.052, 8.427, 3.065], [2.002, 9.889, 0.989], [-0.039, 5.563, 4.934], [-0.135, 7.061, 6.715], [2.052, 8.365, 6.807], [1.998, 10.172, 4.94], [4.042, 0.097, 0.909], [4.134, 1.429, 3.071], [5.969, 2.859, 3.009], [5.864, 4.068, 0.983], [4.023, 0.063, 4.95], [3.996, 1.59, 6.718], [5.974, 2.869, 6.814], [5.995, 4.244, 4.908], [4.035, 5.55, 0.944], [4.009, 6.792, 2.947], [5.962, 8.47, 3.064], [5.985, 9.737, 0.863], [4.032, 5.564, 4.934], [4.15, 6.926, 6.856], [5.968, 8.426, 6.812], [5.979, 10.029, 5.076]]}}, "second_layer": {"material": "Ge", "cell": "four atoms", "unstrained_a_by_Vegards_law_A": 5.65, "mean_strain_in_plane_percent": 0.0, "strain_along_growth_axis_percent": -0.0, "mean_tensile_stress_in_plane_GPa": -0.1, "mean_bond_lengths_A": {"Ge–Ge": 2.447}, "band_gap_eV": {"HSE06": 0.812, "HSE06 with spin–orbit coupling": 0.716}, "HSE06_valleys_above_conduction_edge_eV": {"L": [-0.0, -0.0, 0.0, 0.0], "Γ": [0.09], "Δ": [0.24, 0.24, 0.24], "X": [0.44, 0.44, 0.44]}, "r2SCAN_splitting_of_top_two_valence_bands_eV": 0.0, "structure_before_relaxing": {"cell_A": [[3.995, 0.0, 0.0], [0.0, 5.65, 0.0], [0.0, 0.0, 3.995]], "symbols": ["Ge", "Ge", "Ge", "Ge"], "positions_A": [[0.0, 0.0, 0.999], [0.0, 1.412, 2.996], [1.998, 2.825, 2.996], [1.998, 4.238, 0.999]]}, "structure_after_relaxing": {"cell_A": [[3.995, 0.0, 0.0], [0.0, 5.65, 0.0], [0.0, 0.0, 3.995]], "symbols": ["Ge", "Ge", "Ge", "Ge"], "positions_A": [[0.0, 0.0, 0.999], [0.0, 1.412, 2.996], [1.998, 2.825, 2.996], [1.998, 4.238, 0.999]]}}, "superlattice_before_relaxing": {"cell_A": [[7.99, 0.0, 0.0], [0.0, 11.3, 0.0], [0.0, 0.0, 31.69]], "symbols": ["Hg", "S", "Hg", "S", "Zn", "S", "Zn", "S", "Hg", "S", "Hg", "S", "Zn", "S", "Hg", "S", "Hg", "S", "Zn", "S", "Zn", "S", "Zn", "S", "Zn", "S", "Hg", "S", "Zn", "S", "Zn", "S", "Hg", "S", "Hg", "S", "Zn", "S", "Zn", "S", "Hg", "S", "Hg", "S", "Zn", "S", "Hg", "S", "Hg", "S", "Zn", "S", "Zn", "S", "Zn", "S", "Zn", "S", "Hg", "S", "Zn", "S", "Zn", "S", "Ge", "Ge", "Ge", "Ge", "Ge", "Ge", "Ge", "Ge", "Ge", "Ge", "Ge", "Ge", "Ge", "Ge", "Ge", "Ge", "Ge", "Ge", "Ge", "Ge", "Ge", "Ge", "Ge", "Ge", "Ge", "Ge", "Ge", "Ge", "Ge", "Ge", "Ge", "Ge", "Ge", "Ge", "Ge", "Ge", "Ge", "Ge", "Ge", "Ge", "Ge", "Ge", "Ge", "Ge", "Ge", "Ge", "Ge", "Ge", "Ge", "Ge", "Ge", "Ge", "Ge", "Ge", "Ge", "Ge", "Ge", "Ge", "Ge", "Ge", "Ge", "Ge", "Ge", "Ge"], "positions_A": [[7.942, 0.077, 0.913], [7.84, 1.457, 3.06], [2.001, 2.831, 3.003], [2.118, 4.21, 0.851], [7.953, 0.083, 4.954], [7.987, 1.62, 6.744], [2.015, 2.866, 6.805], [1.993, 4.383, 5.04], [7.938, 5.564, 0.924], [0.001, 6.918, 3.068], [2.052, 8.427, 3.065], [2.002, 9.889, 0.989], [7.951, 5.563, 4.934], [7.855, 7.061, 6.715], [2.052, 8.365, 6.807], [1.998, 10.172, 4.94], [4.042, 0.097, 0.909], [4.134, 1.429, 3.071], [5.969, 2.859, 3.009], [5.864, 4.068, 0.983], [4.023, 0.063, 4.95], [3.996, 1.59, 6.718], [5.974, 2.869, 6.814], [5.995, 4.244, 4.908], [4.035, 5.55, 0.944], [4.009, 6.792, 2.947], [5.962, 8.47, 3.064], [5.985, 9.737, 0.863], [4.032, 5.564, 4.934], [4.15, 6.926, 6.856], [5.968, 8.426, 6.812], [5.979, 10.029, 5.076], [7.942, 0.077, 8.768], [7.84, 1.457, 10.914], [2.001, 2.831, 10.857], [2.118, 4.21, 8.705], [7.953, 0.083, 12.808], [7.987, 1.62, 14.598], [2.015, 2.866, 14.66], [1.993, 4.383, 12.895], [7.938, 5.564, 8.778], [0.001, 6.918, 10.923], [2.052, 8.427, 10.92], [2.002, 9.889, 8.844], [7.951, 5.563, 12.789], [7.855, 7.061, 14.57], [2.052, 8.365, 14.662], [1.998, 10.172, 12.794], [4.042, 0.097, 8.763], [4.134, 1.429, 10.925], [5.969, 2.859, 10.864], [5.864, 4.068, 8.838], [4.023, 0.063, 12.804], [3.996, 1.59, 14.573], [5.974, 2.869, 14.669], [5.995, 4.244, 12.763], [4.035, 5.55, 8.799], [4.009, 6.792, 10.802], [5.962, 8.47, 10.919], [5.985, 9.737, 8.718], [4.032, 5.564, 12.789], [4.15, 6.926, 14.71], [5.968, 8.426, 14.666], [5.979, 10.029, 12.93], [7.99, 0.0, 16.708], [7.99, 1.412, 18.705], [1.998, 2.825, 18.705], [1.998, 4.238, 16.708], [7.99, 0.0, 20.703], [7.99, 1.412, 22.701], [1.998, 2.825, 22.701], [1.998, 4.238, 20.703], [7.99, 0.0, 24.698], [7.99, 1.412, 26.696], [1.998, 2.825, 26.696], [1.998, 4.238, 24.698], [7.99, 0.0, 28.693], [7.99, 1.412, 30.691], [1.998, 2.825, 30.691], [1.998, 4.238, 28.693], [7.99, 5.65, 16.708], [7.99, 7.062, 18.705], [1.998, 8.475, 18.705], [1.998, 9.888, 16.708], [7.99, 5.65, 20.703], [7.99, 7.062, 22.701], [1.998, 8.475, 22.701], [1.998, 9.888, 20.703], [7.99, 5.65, 24.698], [7.99, 7.062, 26.696], [1.998, 8.475, 26.696], [1.998, 9.888, 24.698], [7.99, 5.65, 28.693], [7.99, 7.062, 30.691], [1.998, 8.475, 30.691], [1.998, 9.888, 28.693], [3.995, 0.0, 16.708], [3.995, 1.412, 18.705], [5.993, 2.825, 18.705], [5.993, 4.238, 16.708], [3.995, 0.0, 20.703], [3.995, 1.412, 22.701], [5.993, 2.825, 22.701], [5.993, 4.238, 20.703], [3.995, 0.0, 24.698], [3.995, 1.412, 26.696], [5.993, 2.825, 26.696], [5.993, 4.238, 24.698], [3.995, 0.0, 28.693], [3.995, 1.412, 30.691], [5.993, 2.825, 30.691], [5.993, 4.238, 28.693], [3.995, 5.65, 16.708], [3.995, 7.062, 18.705], [5.993, 8.475, 18.705], [5.993, 9.888, 16.708], [3.995, 5.65, 20.703], [3.995, 7.062, 22.701], [5.993, 8.475, 22.701], [5.993, 9.888, 20.703], [3.995, 5.65, 24.698], [3.995, 7.062, 26.696], [5.993, 8.475, 26.696], [5.993, 9.888, 24.698], [3.995, 5.65, 28.693], [3.995, 7.062, 30.691], [5.993, 8.475, 30.691], [5.993, 9.888, 28.693]]}, "superlattice_after_relaxing": {"cell_A": [[7.99, 0.0, 0.0], [0.0, 11.3, 0.0], [0.0, 0.0, 31.69]], "symbols": ["Hg", "S", "Hg", "S", "Zn", "S", "Zn", "S", "Hg", "S", "Hg", "S", "Zn", "S", "Hg", "S", "Hg", "S", "Zn", "S", "Zn", "S", "Zn", "S", "Zn", "S", "Hg", "S", "Zn", "S", "Zn", "S", "Hg", "S", "Hg", "S", "Zn", "S", "Zn", "S", "Hg", "S", "Hg", "S", "Zn", "S", "Hg", "S", "Hg", "S", "Zn", "S", "Zn", "S", "Zn", "S", "Zn", "S", "Hg", "S", "Zn", "S", "Zn", "S", "Ge", "Ge", "Ge", "Ge", "Ge", "Ge", "Ge", "Ge", "Ge", "Ge", "Ge", "Ge", "Ge", "Ge", "Ge", "Ge", "Ge", "Ge", "Ge", "Ge", "Ge", "Ge", "Ge", "Ge", "Ge", "Ge", "Ge", "Ge", "Ge", "Ge", "Ge", "Ge", "Ge", "Ge", "Ge", "Ge", "Ge", "Ge", "Ge", "Ge", "Ge", "Ge", "Ge", "Ge", "Ge", "Ge", "Ge", "Ge", "Ge", "Ge", "Ge", "Ge", "Ge", "Ge", "Ge", "Ge", "Ge", "Ge", "Ge", "Ge", "Ge", "Ge", "Ge", "Ge"], "positions_A": [[7.975, 0.07, 0.782], [7.829, 1.196, 3.136], [1.985, 2.533, 3.033], [2.089, 4.098, 0.927], [7.946, -0.156, 5.025], [7.986, 1.372, 6.814], [2.009, 2.626, 6.838], [1.991, 4.127, 5.066], [7.913, 5.731, 0.765], [-0.003, 6.649, 3.169], [2.015, 8.165, 3.065], [2.0, 9.668, 0.97], [7.947, 5.306, 5.03], [7.849, 6.824, 6.793], [2.038, 8.155, 6.803], [1.993, 9.934, 4.926], [4.014, 0.085, 0.78], [4.13, 1.18, 3.131], [5.969, 2.589, 3.063], [5.893, 3.98, 1.069], [4.021, -0.171, 5.008], [3.985, 1.338, 6.792], [5.969, 2.61, 6.848], [5.985, 3.997, 4.954], [4.025, 5.482, 0.981], [4.003, 6.575, 3.056], [5.986, 8.197, 3.107], [5.996, 9.637, 0.966], [4.025, 5.315, 5.012], [4.139, 6.707, 6.902], [5.966, 8.199, 6.844], [5.973, 9.79, 5.107], [7.945, -0.16, 8.848], [7.836, 1.256, 10.976], [1.997, 2.616, 10.852], [2.11, 3.994, 8.722], [7.958, -0.167, 12.822], [7.983, 1.337, 14.706], [1.992, 2.726, 14.794], [1.994, 4.123, 12.924], [7.931, 5.355, 8.875], [-0.002, 6.686, 11.033], [2.058, 8.181, 10.954], [1.992, 9.642, 8.871], [7.955, 5.318, 12.889], [7.877, 6.868, 14.679], [2.008, 8.479, 14.955], [1.997, 9.97, 12.75], [4.012, -0.133, 8.859], [4.134, 1.227, 11.008], [5.967, 2.643, 10.861], [5.862, 3.845, 8.853], [4.019, -0.171, 12.862], [3.995, 1.345, 14.722], [5.99, 2.742, 14.742], [5.991, 4.006, 12.766], [4.032, 5.321, 8.819], [4.003, 6.544, 10.829], [5.949, 8.22, 10.904], [5.972, 9.523, 8.743], [4.025, 5.318, 12.815], [4.106, 6.86, 14.63], [5.989, 8.343, 14.748], [5.985, 9.81, 12.897], [7.926, 0.136, 16.725], [7.98, 1.656, 18.66], [1.999, 3.063, 18.682], [1.993, 4.318, 16.598], [7.996, 0.206, 20.643], [7.997, 1.638, 22.633], [2.005, 3.05, 22.677], [2.001, 4.456, 20.682], [7.996, 0.225, 24.626], [7.999, 1.618, 26.628], [2.002, 3.039, 26.672], [2.003, 4.459, 24.677], [8.001, 0.217, 28.626], [8.004, 1.663, 30.579], [2.026, 3.023, 30.59], [2.017, 4.506, 28.641], [7.966, 5.711, 16.708], [7.979, 7.282, 18.614], [1.998, 8.682, 18.738], [1.995, 10.138, 16.799], [7.998, 5.874, 20.626], [7.997, 7.283, 22.628], [2.004, 8.689, 22.717], [2.001, 10.089, 20.725], [7.996, 5.869, 24.617], [7.998, 7.299, 26.591], [2.005, 8.707, 26.693], [2.006, 10.12, 24.695], [7.998, 5.886, 28.563], [7.998, 7.285, 30.53], [2.074, 8.562, 30.653], [2.02, 10.106, 28.717], [4.053, 0.137, 16.733], [4.006, 1.656, 18.663], [5.991, 3.07, 18.714], [5.992, 4.274, 16.607], [3.994, 0.206, 20.639], [4.001, 1.637, 22.624], [5.998, 3.05, 22.685], [5.996, 4.475, 20.699], [4.006, 0.224, 24.612], [4.004, 1.641, 26.592], [6.006, 3.039, 26.701], [6.003, 4.454, 24.694], [4.0, 0.226, 28.562], [3.998, 1.621, 30.531], [5.981, 3.006, 30.641], [5.989, 4.506, 28.683], [4.015, 5.711, 16.681], [4.006, 7.279, 18.604], [5.992, 8.712, 18.685], [5.989, 9.935, 16.578], [3.993, 5.876, 20.63], [4.0, 7.277, 22.648], [5.997, 8.689, 22.683], [5.994, 10.099, 20.69], [4.005, 5.869, 24.654], [4.006, 7.303, 26.642], [6.004, 8.712, 26.684], [6.001, 10.113, 24.674], [4.002, 5.921, 28.65], [4.014, 7.067, 30.804], [5.939, 8.566, 30.631], [5.986, 10.118, 28.705]]}, "run_times": ["r²SCAN+rVV10 relaxation of a strained layer in VASP, 2 runs (4 to 32 atoms): 65 to 1,959 s each on 16 vCPUs (AMD EPYC, Intel Xeon).", "r²SCAN and HSE06 levels of a strained layer in VASP, 2 runs (4 to 32 atoms): 246 to 1,505 s each on 16 vCPUs (AMD EPYC, Intel Xeon).", "r²SCAN levels of a strained layer, without and with spin–orbit coupling, in VASP, 2 runs (4 to 32 atoms): 62 to 748 s each on 16 vCPUs (AMD EPYC, Intel Xeon).", "r²SCAN relaxation of the superlattice in VASP (128 atoms): 4,374 s on 60 vCPUs (AMD EPYC)."]}